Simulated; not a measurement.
{"material": "amorphous Ga₈₉Al₁₁ oxide", "family": "amorphous oxide semiconductors", "design": {"base": "Ga", "second": "Al", "second_percent": 11, "third": null, "third_percent": 0, "fourth": null, "fourth_percent": 0}, "nominal_atomic_percent": {"Al": 4.4, "Ga": 35.6, "O": 60.0}, "method": "One cell of this glass, which learned potentials quenched from the melt and DFT then relaxed. One cell's values scatter about the glass's. Springs kept the hot anions from pairing. So fast a quench leaves more disorder than a real glass has, and the composition may really crystallise or unmix. VASP then calculated the cells in r²SCAN+rVV10 at one k-point, without spin. A cell counts as relaxed if no force is over 0.15 eV/Å. A learned potential proposes how the ions follow a strain or a field, and directions in which it slides are pinned. That can leave one cell's modulus a fifth too high. The moduli are Voigt's averages, an upper bound. Neighbours are counted within 1.32 times the cation's usual distance to its three nearest anions, and their means are over the cations. The mean bond length averages each kind of bond's median. The formation energy is from the elements' crystals and molecules, whose runs had their own cutoff and k-meshes, with no correction. The electrons' responses are plain r²SCAN's. The spectrum is of independent electrons on a finer mesh, with the empty bands raised by HSE06's shift. Tauc's line is fitted where α is 30,000 to 200,000 per cm, and no gap is given where it ends well below the cells' lowest transitions. The index is at 633 nm, from ε∞ in a finite field, with that spectrum's dispersion.", "check_against_measurements": {"summary": "Against measurements on dense films and bulk glasses of oxides and oxynitrides, this method's mean error, and its root-mean-square error in a change, were: density 1% low and 5% (45 cases); Young's modulus 18% low and 21% (29 cases); index 1% high and 3% (34 cases); dielectric constant κ 3% low and 37% (76 cases); Tauc gap 13% low and 23% (31 cases, and 1 with no value). Over amorphous materials of all sorts, they were 1% high and 2% for 50 bond lengths, and 1% high and 13% for 53 coordination numbers. No formation energy or thermal conductivity was compared.", "properties": {"density": {"bar": "met", "least_change_taken_as_resolved": "12%"}, "Young's modulus": {"bar": "missed, with an error in a change of 21% (23% among films), against a bar of 11% and 64% for predicting no change", "least_change_taken_as_resolved": "26%"}, "refractive index": {"bar": "missed, with an error in a change of 4.1% among films, against a bar of 3.5% and 19% for predicting no change", "least_change_taken_as_resolved": "7%"}, "dielectric constant κ": {"bar": "missed, with an error in a change of 37% (45% among films), against a bar of 15% and 90% for predicting no change", "least_change_taken_as_resolved": "57%"}, "mean bond length": {"bar": "missed, with an error in a change of 2.7% among films, against a bar of 2% and 22% for predicting no change", "least_change_taken_as_resolved": "4%"}, "mean coordination number": {"bar": "missed, with an error in a change of 13% (15% among films), against a bar of 10% and 69% for predicting no change", "least_change_taken_as_resolved": "17%"}}}, "atoms_in_the_cell": {"Al": 4, "Ga": 36, "O": 60}, "density_g_per_cm3": 4.917, "youngs_modulus_gpa": 104.181, "mean_coordination": 4.575, "mean_bond_length_angstrom": 1.889, "formation_energy_ev_per_atom": -2.119, "static_dielectric_constant": 11.346, "refractive_index": 1.85, "bulk_modulus_gpa": 106.371, "shear_modulus_gpa": 38.968, "electronic_dielectric_constant": 3.33, "hse06_gap_between_levels_at_gamma_ev": 3.665, "failures": [], "structure_from_the_learned_potential": {"cubic_cell_side_angstrom": 10.666, "positions_angstrom": {"Al": [[1.409, 9.44, 8.264], [0.885, 0.334, 0.502], [3.34, 10.385, 9.966], [5.772, 6.832, 3.315]], "Ga": [[0.441, 8.004, 10.483], [2.818, 2.856, 0.233], [0.385, 1.496, 7.402], [1.39, 6.856, 7.139], [5.52, 2.161, 5.074], [7.121, 5.046, 7.702], [4.671, 5.021, 0.45], [4.81, 2.756, 8.213], [1.779, 6.311, 4.087], [3.204, 3.633, 3.385], [10.617, 3.979, 2.948], [8.733, 1.556, 5.182], [4.901, 8.382, 1.163], [7.863, 5.08, 1.786], [7.477, 4.375, 4.817], [6.976, 9.732, 3.849], [8.12, 2.186, 8.435], [10.16, 2.975, 0.209], [6.938, 6.466, 10.293], [10.006, 10.322, 3.189], [9.104, 9.758, 8.763], [3.549, 6.987, 9.22], [1.456, 5.644, 0.819], [1.893, 3.777, 7.517], [4.275, 10.437, 6.932], [6.041, 7.818, 6.246], [3.904, 0.093, 3.702], [10.264, 4.671, 5.938], [8.972, 8.975, 5.774], [9.809, 5.261, 9.139], [4.382, 5.418, 6.042], [1.685, 9.534, 5.157], [8.102, 8.705, 1.081], [1.23, 1.671, 4.527], [6.168, 9.98, 9.177], [2.039, 8.926, 2.309]], "O": [[0.496, 9.899, 1.835], [5.706, 0.393, 3.995], [6.654, 3.298, 8.193], [0.976, 5.496, 2.64], [7.051, 5.516, 3.388], [5.888, 6.194, 7.105], [6.606, 8.745, 10.57], [3.733, 3.815, 1.646], [10.655, 10.545, 8.246], [3.129, 5.095, 4.519], [10.115, 1.232, 0.39], [7.332, 2.521, 4.576], [4.807, 6.572, 1.795], [3.671, 3.929, 7.19], [9.244, 3.445, 9.348], [5.066, 1.463, 6.833], [1.385, 7.676, 8.878], [10.077, 1.378, 3.915], [6.597, 4.727, 0.527], [7.76, 0.393, 8.943], [3.762, 9.627, 2.066], [2.135, 8.066, 3.924], [0.852, 3.247, 6.011], [0.446, 5.173, 7.798], [2.529, 1.056, 0.381], [8.357, 9.865, 2.482], [8.057, 6.845, 1.091], [9.306, 3.927, 1.622], [7.399, 8.176, 5.027], [10.384, 9.202, 4.603], [5.651, 9.223, 7.472], [2.937, 5.652, 10.396], [3.646, 9.826, 5.361], [1.602, 7.562, 1.159], [1.488, 9.736, 10.122], [9.447, 8.9, 10.4], [4.239, 3.318, 9.851], [1.266, 8.647, 6.682], [1.383, 2.437, 8.62], [6.212, 8.454, 2.64], [0.624, 6.195, 5.529], [1.994, 0.106, 3.652], [3.951, 8.628, 10.183], [9.461, 4.221, 4.313], [4.916, 0.508, 9.634], [1.453, 2.935, 3.223], [5.251, 6.248, 9.672], [10.546, 6.124, 10.545], [8.79, 8.508, 7.498], [3.22, 6.545, 7.366], [4.99, 6.985, 4.895], [8.071, 10.546, 5.246], [3.864, 2.099, 4.169], [2.947, 10.304, 8.19], [9.24, 1.961, 6.948], [1.294, 0.661, 6.038], [8.415, 4.849, 6.413], [5.657, 4.095, 5.415], [1.166, 3.722, 0.484], [8.121, 5.986, 8.941]]}}, "structure_relaxed_by_dft": {"cubic_cell_side_angstrom": 10.651, "positions_angstrom": {"Al": [[1.411, 9.426, 8.259], [0.868, 0.324, 0.49], [3.335, 10.382, 9.959], [5.755, 6.82, 3.295]], "Ga": [[0.46, 7.991, 10.483], [2.804, 2.849, 0.233], [0.407, 1.505, 7.396], [1.375, 6.84, 7.122], [5.514, 2.151, 5.069], [7.097, 5.042, 7.714], [4.666, 4.998, 0.416], [4.806, 2.727, 8.216], [1.758, 6.304, 4.081], [3.209, 3.634, 3.384], [10.593, 3.952, 2.939], [8.736, 1.569, 5.176], [4.89, 8.369, 1.157], [7.851, 5.076, 1.779], [7.459, 4.373, 4.81], [6.974, 9.718, 3.853], [8.108, 2.179, 8.426], [10.136, 2.964, 0.201], [6.919, 6.498, 10.28], [10.001, 10.326, 3.183], [9.094, 9.745, 8.761], [3.521, 6.983, 9.194], [1.462, 5.633, 0.828], [1.899, 3.794, 7.543], [4.26, 10.423, 6.915], [6.022, 7.803, 6.222], [3.903, 0.098, 3.688], [10.237, 4.655, 5.941], [8.974, 8.955, 5.774], [9.784, 5.271, 9.136], [4.365, 5.408, 6.032], [1.681, 9.517, 5.154], [8.101, 8.694, 1.095], [1.265, 1.679, 4.531], [6.148, 9.959, 9.159], [2.047, 8.929, 2.315]], "O": [[0.485, 9.867, 1.816], [5.706, 0.395, 4.005], [6.639, 3.285, 8.185], [0.948, 5.491, 2.64], [7.03, 5.518, 3.382], [5.87, 6.178, 7.08], [6.612, 8.711, 10.538], [3.722, 3.816, 1.645], [10.646, 10.535, 8.239], [3.105, 5.087, 4.526], [10.078, 1.213, 0.358], [7.322, 2.515, 4.57], [4.792, 6.559, 1.78], [3.677, 3.905, 7.188], [9.223, 3.452, 9.326], [5.069, 1.452, 6.821], [1.432, 7.653, 8.875], [10.086, 1.398, 3.91], [6.589, 4.733, 0.506], [7.74, 0.387, 8.928], [3.77, 9.635, 2.053], [2.141, 8.055, 3.927], [0.861, 3.233, 6.026], [0.445, 5.167, 7.796], [2.515, 1.044, 0.389], [8.345, 9.875, 2.483], [8.066, 6.839, 1.102], [9.278, 3.901, 1.614], [7.401, 8.159, 5.019], [10.382, 9.189, 4.591], [5.638, 9.204, 7.46], [2.921, 5.622, 10.354], [3.645, 9.794, 5.34], [1.647, 7.546, 1.163], [1.489, 9.711, 10.107], [9.445, 8.891, 10.395], [4.242, 3.313, 9.852], [1.247, 8.634, 6.684], [1.399, 2.438, 8.644], [6.209, 8.442, 2.627], [0.591, 6.19, 5.514], [1.985, 0.1, 3.63], [3.957, 8.636, 10.158], [9.437, 4.197, 4.311], [4.908, 0.532, 9.611], [1.462, 2.935, 3.212], [5.234, 6.256, 9.638], [10.532, 6.124, 10.544], [8.797, 8.476, 7.5], [3.21, 6.52, 7.324], [4.97, 6.983, 4.869], [8.078, 10.535, 5.252], [3.835, 2.084, 4.179], [2.936, 10.304, 8.181], [9.238, 1.964, 6.946], [1.324, 0.654, 6.038], [8.394, 4.846, 6.416], [5.628, 4.087, 5.38], [1.153, 3.714, 0.502], [8.107, 6.01, 8.929]]}}, "run_times": ["melt and quench on the learned potential PET-MAD-S 1.6 (with VASP's single points, to correct its pressure), 6 runs (100 atoms): 1,587 to 5,128 s each on 16 vCPUs (AMD EPYC, Intel Xeon).", "r²SCAN+rVV10 relaxation in VASP, 6 runs (100 atoms): 608 to 2,477 s each on 16 vCPUs (AMD EPYC, Intel Xeon).", "r²SCAN response to a field in VASP, 4 runs (100 atoms): 1,869 to 3,879 s each on 16 vCPUs (AMD EPYC, Intel Xeon).", "r²SCAN+rVV10 force constants in VASP, 4 runs (100 atoms): 1,196 to 1,874 s each on 16 vCPUs (AMD EPYC, Intel Xeon).", "r²SCAN+rVV10 elastic constants in VASP, 6 runs (100 atoms): 1,347 to 2,829 s each on 16 vCPUs (AMD EPYC, Intel Xeon).", "HSE06 levels in VASP, 4 runs (100 atoms): 310 to 574 s each on 16 vCPUs (AMD EPYC, Intel Xeon).", "r²SCAN optical spectrum in VASP, 4 runs (100 atoms): 1,538 to 4,141 s each on 16 vCPUs (AMD EPYC, Intel Xeon)."]}